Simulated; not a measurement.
{"material": "NiAl(110) on NbN(001) (rock salt structure)", "family": "metal films on conducting carbides and nitrides", "design": {"metal": "NiAl(110)", "substrate": "NbN(001)"}, "interface": "NiAl(110) on NbN(001) (rock salt structure)", "metal_structure": "caesium chloride", "model": "A clean film on a clean face, at 0 K. It is strained to a common cell with at least six of its atoms to a layer, and never to a smaller one or a multiple of that, even where the two lattices match, so it usually meets the face at many different sites. The work of adhesion is the work to part them, or twice the metal's surface energy if that is less. The contact angle follows from it by the Young–Dupré equation.", "method": "r²SCAN+rVV10 with PAW at 450 eV, in the DFT code. The learned potential PET-MAD searched for the face's reconstruction and the film's placing, and DFT relaxed the lowest that it found, with the ceramic's lower half held and the film's outer layers rigid. There is no dipole correction. Each material's crystal and surface energy, and an insulator's band edges, were calculated once beforehand, and aren't among this design's timed runs.", "check_against_measurements": {"summary": "The work of adhesion was compared with published wetting, mostly read at second hand (Samsonov 1980, Xiao 1996, Nicholas 1998, Frage 2002, and others). Nearly all is of liquid drops, whose works were divided by 0.78, the median ratio of the liquids' measured tensions to the calculated surface energies. Only six pairs on these crystals were scored, too few for a verdict. Changes between Ag, Cu, Co and Ni on TiN were 0.89 J/m² off, against 1.68 for predicting none. The one change of substrate was 2.7 J/m² off, against a single doubtful angle for Co on ZrN, so the least change is supported only for a change of metal. On TiN and TiC, Ag, Cu, Co and Sn came out 0.5 to 1.2 J/m² too high. Pairs that reacted in the laboratory or were disputed were left out, though some are allowed here, such as Co on TiC. The angle was not scored, and the height is unchecked. Those six are all on the rock salt structure. Two that were found later, Cu on Mo₂C and Ag on Ti₂SnC, were missed by 0.1 and 0.2 J/m². The second was calculated to wet fully, so its value is just twice silver's surface energy. The other structures are unchecked, as are films of Sb, Bi and compounds.", "properties": {"work of adhesion": {"bar": "missed, with an error in a change of 1.30 J/m² where at most 0.45 was allowed, on 4 independent changes where 8 were needed", "least_change_taken_as_resolved": "1.5 J/m²"}}}, "warnings": ["The film is perfectly ordered, and none of its elements is let gather at a face. Its contact angle is only formal."], "work_of_adhesion_J_per_m2": 2.07, "work_to_part_J_per_m2": 2.07, "work_to_part_before_sides_relax_J_per_m2": 3.85, "work_to_part_by_PET_MAD_J_per_m2": 1.2, "contact_angle_degrees": 88, "metal_surface_energy_J_per_m2": 2.0, "ceramic_surface_energy_mean_of_both_faces_J_per_m2": 1.52, "first_layer_above_highest_ceramic_atom_angstrom": 2.09, "first_layer_to_nearest_ceramic_atom": {"Al–N": {"least_angstrom": 2.73, "mean_angstrom": 3.05}, "Al–Nb": {"least_angstrom": 2.73, "mean_angstrom": 2.89}, "Ni–N": {"least_angstrom": 1.98, "mean_angstrom": 2.95}, "Ni–Nb": {"least_angstrom": 2.45, "mean_angstrom": 2.69}}, "in_the_top_angstrom_of_a_cell_of_the_bare_face": "1 N and 1 Nb", "area_angstrom2": 58.2, "film_principal_strains": [0.0338, -0.0254], "angle_as_laid_between_film_shortest_in_plane_bond_and_face_shortest_repeat_degrees": 7.1, "k_mesh": [4, 3, 1], "crystals": ["NiAl is indexed in Pm-3m, with a = 2.857 Å, as DFT relaxed it. It started from the Crystallography Open Database's entry 9008802, which PET-MAD relaxed first."], "structure_relaxed_by_PET_MAD": {"cell_angstrom": [[3.113, 6.227, 0.0], [-6.227, 6.227, 0.0], [0.0, 0.0, 26.554]], "elements": ["N", "N", "N", "N", "N", "N", "Nb", "Nb", "Nb", "Nb", "Nb", "Nb", "N", "N", "N", "N", "N", "N", "Nb", "Nb", "Nb", "Nb", "Nb", "Nb", "N", "N", "N", "N", "N", "N", "Nb", "Nb", "Nb", "Nb", "Nb", "Nb", "N", "N", "N", "N", "N", "N", "Nb", "Nb", "Nb", "Nb", "Nb", "Nb", "Al", "Al", "Al", "Al", "Al", "Ni", "Ni", "Ni", "Ni", "Ni", "Al", "Al", "Al", "Al", "Al", "Ni", "Ni", "Ni", "Ni", "Ni", "Al", "Al", "Al", "Al", "Al", "Ni", "Ni", "Ni", "Ni", "Ni", "Al", "Al", "Al", "Al", "Al", "Ni", "Ni", "Ni", "Ni", "Ni"], "positions_angstrom": [[-1.573, 4.677, 5.5], [-1.574, 7.791, 5.5], [-1.574, 10.904, 5.5], [-4.687, 7.791, 5.5], [1.54, 4.677, 5.5], [1.54, 7.791, 5.5], [-0.018, 9.346, 5.794], [-3.132, 6.233, 5.794], [-3.132, 9.346, 5.794], [3.095, 6.233, 5.794], [-0.018, 3.12, 5.794], [-0.018, 6.233, 5.794], [-3.114, 3.114, 7.846], [-3.114, 6.227, 7.846], [-3.114, 9.34, 7.846], [0.0, 0.0, 7.846], [-0.0, 3.114, 7.846], [-0.0, 6.227, 7.846], [-1.557, 4.67, 7.847], [-1.557, 7.784, 7.847], [-4.67, 4.67, 7.847], [-4.67, 7.784, 7.847], [1.557, 4.67, 7.847], [-1.557, 1.557, 7.847], [-1.658, 4.716, 10.118], [-1.447, 7.634, 10.133], [-4.71, 4.74, 10.139], [-4.757, 7.825, 10.125], [1.713, 4.54, 10.043], [-1.601, 1.663, 10.116], [-3.267, 3.126, 10.06], [-3.163, 6.345, 10.052], [-3.007, 9.218, 10.027], [-0.11, 0.034, 10.121], [-0.013, 3.254, 10.142], [0.123, 6.105, 10.09], [-3.1, 3.166, 12.167], [-3.161, 6.299, 12.131], [-3.122, 9.329, 12.102], [-6.182, 6.164, 12.19], [-0.01, 3.056, 12.252], [-0.033, 6.255, 12.25], [-1.608, 4.712, 12.37], [-1.556, 7.96, 12.348], [-4.618, 4.697, 12.632], [-4.716, 7.719, 12.702], [1.487, 4.622, 12.226], [-1.487, 1.469, 12.355], [-0.282, 3.647, 14.788], [-2.186, 7.354, 15.002], [-4.034, 11.135, 14.99], [0.313, 8.618, 14.881], [-4.662, 6.127, 15.026], [-0.608, 1.22, 15.014], [-2.475, 4.834, 14.992], [-4.394, 8.663, 15.034], [0.02, 6.167, 14.211], [-1.824, 9.821, 14.988], [-5.591, 7.988, 17.025], [-1.186, 5.503, 16.926], [-3.095, 9.243, 17.022], [1.215, 6.75, 16.93], [-3.725, 4.261, 17.007], [-1.536, 3.023, 16.954], [-3.368, 6.713, 17.015], [0.953, 4.217, 17.022], [-0.927, 8.032, 17.034], [-2.833, 11.762, 17.01], [-0.297, 3.634, 19.034], [-2.165, 7.37, 19.034], [-4.033, 11.106, 19.034], [0.326, 8.616, 19.034], [-4.656, 6.125, 19.034], [-0.608, 1.143, 19.034], [-2.476, 4.88, 19.034], [-4.344, 8.616, 19.034], [0.014, 6.125, 19.034], [-1.854, 9.861, 19.034], [-5.59, 7.993, 21.054], [-1.231, 5.502, 21.054], [-3.099, 9.238, 21.054], [1.26, 6.748, 21.054], [-3.722, 4.257, 21.054], [-1.542, 3.011, 21.054], [-3.41, 6.748, 21.054], [0.948, 4.257, 21.054], [-0.92, 7.993, 21.054], [-2.788, 11.729, 21.054]]}, "structure_relaxed_by_DFT": {"cell_angstrom": [[3.113, 6.227, 0.0], [-6.227, 6.227, 0.0], [0.0, 0.0, 26.554]], "elements": ["N", "N", "N", "N", "N", "N", "Nb", "Nb", "Nb", "Nb", "Nb", "Nb", "N", "N", "N", "N", "N", "N", "Nb", "Nb", "Nb", "Nb", "Nb", "Nb", "N", "N", "N", "N", "N", "N", "Nb", "Nb", "Nb", "Nb", "Nb", "Nb", "N", "N", "N", "N", "N", "N", "Nb", "Nb", "Nb", "Nb", "Nb", "Nb", "Al", "Al", "Al", "Al", "Al", "Ni", "Ni", "Ni", "Ni", "Ni", "Al", "Al", "Al", "Al", "Al", "Ni", "Ni", "Ni", "Ni", "Ni", "Al", "Al", "Al", "Al", "Al", "Ni", "Ni", "Ni", "Ni", "Ni", "Al", "Al", "Al", "Al", "Al", "Ni", "Ni", "Ni", "Ni", "Ni"], "positions_angstrom": [[-1.573, 4.677, 5.5], [-1.574, 7.791, 5.5], [-1.574, 10.904, 5.5], [-4.687, 7.791, 5.5], [1.54, 4.677, 5.5], [1.54, 7.791, 5.5], [-0.018, 9.346, 5.794], [-3.132, 6.233, 5.794], [-3.132, 9.346, 5.794], [3.095, 6.233, 5.794], [-0.018, 3.12, 5.794], [-0.018, 6.233, 5.794], [-3.114, 3.114, 7.846], [-3.114, 6.227, 7.846], [-3.114, 9.34, 7.846], [0.0, 0.0, 7.846], [0.0, 3.114, 7.846], [0.0, 6.227, 7.846], [-1.557, 4.67, 7.847], [-1.557, 7.784, 7.847], [-4.67, 4.67, 7.847], [-4.67, 7.784, 7.847], [1.557, 4.67, 7.847], [-1.557, 1.557, 7.847], [-1.612, 4.668, 10.088], [-1.428, 7.574, 10.048], [-4.676, 4.691, 10.088], [-4.693, 7.785, 10.073], [1.734, 4.506, 9.998], [-1.57, 1.608, 10.074], [-3.234, 3.049, 10.141], [-3.112, 6.29, 10.123], [-2.959, 9.198, 10.091], [-0.1, -0.006, 10.127], [0.02, 3.216, 10.158], [0.158, 6.059, 10.132], [-3.119, 3.193, 12.205], [-3.206, 6.245, 12.158], [-3.13, 9.326, 12.152], [-6.128, 6.191, 12.172], [0.052, 3.004, 12.225], [-0.049, 6.239, 12.291], [-1.554, 4.661, 12.348], [-1.535, 7.891, 12.262], [-4.652, 4.697, 12.757], [-4.689, 7.724, 12.814], [1.504, 4.637, 12.216], [-1.529, 1.479, 12.324], [-0.288, 3.666, 14.848], [-2.197, 7.366, 14.995], [-4.029, 11.134, 14.984], [0.312, 8.628, 14.88], [-4.67, 6.135, 15.083], [-0.614, 1.211, 14.964], [-2.478, 4.859, 14.953], [-4.405, 8.667, 15.059], [0.006, 6.161, 14.265], [-1.818, 9.811, 14.99], [-5.619, 7.998, 17.01], [-1.194, 5.522, 16.896], [-3.1, 9.26, 17.013], [1.202, 6.76, 16.894], [-3.725, 4.28, 16.987], [-1.552, 3.036, 16.968], [-3.375, 6.723, 17.025], [0.951, 4.216, 17.034], [-0.939, 8.06, 17.033], [-2.853, 11.788, 17.025], [-0.31, 3.655, 19.02], [-2.178, 7.391, 19.02], [-4.046, 11.127, 19.02], [0.313, 8.636, 19.02], [-4.669, 6.146, 19.02], [-0.621, 1.164, 19.02], [-2.489, 4.9, 19.02], [-4.357, 8.636, 19.02], [0.002, 6.146, 19.02], [-1.866, 9.882, 19.02], [-5.603, 8.014, 21.04], [-1.244, 5.523, 21.04], [-3.112, 9.259, 21.04], [1.247, 6.768, 21.04], [-3.735, 4.278, 21.04], [-1.555, 3.032, 21.04], [-3.423, 6.768, 21.04], [0.936, 4.278, 21.04], [-0.932, 8.014, 21.04], [-2.801, 11.75, 21.04]]}, "notes_on_the_results": {"warnings": ["The ceramic's highest atom, from which the height is taken, is one Nb that stands 0.31 Å higher than the top of the bare face. It needn't have risen alone."]}, "run_times": ["search of a film's placings with PET-MAD (88 atoms): 96 s on 16 vCPUs (AMD EPYC).", "r²SCAN+rVV10 relaxation of a slab, 5 runs (40 to 88 atoms): 39 to 404 s each on 16 vCPUs (AMD EPYC, Intel Xeon)."]}